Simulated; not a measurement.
{"material": "A free film of tetragonal (P4₂/nmc) ZrO2 with (112) faces, 12 layers of cations thick, at its crystal's own lattice, bare", "series": ["A free film of tetragonal (P4₂/nmc) ZrO2 with (112) faces, at its crystal's own lattice, bare. What changes is the thickness.", "A free film of a compound in the phase tetragonal (P4₂/nmc) with (112) faces, 12 layers of cations thick, at its crystal's own lattice, bare. What changes is the compound.", "A free film of ZrO2 with faces that come from the fluorite cube's {110}, 12 layers of cations thick, at its crystal's own lattice, bare. What changes is the phase and its face."], "method": "Plane-wave PAW DFT in VASP 6.6.1, with static nuclei and a 600 eV cutoff, on a neutral periodic film of Zr24O48 with 14 Å of vacuum and a dipole correction. It was cut from the crystal's r²SCAN+rVV10 structure (indexed on a cell of 3.595, 3.595 and 5.204 Å at 90.0°, 90.0° and 90.0°), with a face of 5.084 × 7.275 Å at 90.0°. Energies are on a 2×1 k-mesh that is shifted off Γ. Levels are on a 2×2 one with Γ, which can miss a band's edge, and so are HSE06's energies, as differences from r²SCAN+rVV10's. One-shot HSE06 is HSE06's energy and levels on r²SCAN+rVV10's orbitals, without self-consistency. There is no vibrational energy, substrate or electrode. The learned potential PET-MAD, with an electrostatic term of ours, relaxed 231 arrangements of a face on 1 cut between the layers of cations, with the inside held, and then 22 whole films. It also relaxed 21 starts made from the forms that like films take at another thickness or strain, in a smaller cell or in a like compound. With steps from PET-MAD, r²SCAN+rVV10 relaxed 3 structures, and this is the lowest that keeps the phase. The others ended +0.00 and -0.66 eV from it. No larger cell was searched, and no other phase unless this film or a like one fell into it. Every atom was free, with no symmetry. The other functionals' values are single points on that structure and on its crystal's. By our own marks, a film keeps its phase if at most a twentieth of its middle layers' bonds break, as few are new, and as vectors they lie within 0.3 Å of the crystal's on average, and keep 40% of the differences between their lengths. A bond that moves by over 1.2 Å counts as broken.", "known_errors": ["r²SCAN+rVV10's bare surface energies, as means over Wulff shapes, against 17 measured on oxides, nearly all by calorimetry on powders: 28% off on average (our mark is 25%), and 7 are too large in size; the changes between them are 79% off (mark 50%), and 37 of 49 go the right way. This missed our marks. The measurements disagree too: monoclinic ZrO2 has 3.45 J/m² by its heat of solution (Radha et al., 2009), and 1.93 by that of adsorbing water (Drazin and Castro, 2015).", "r²SCAN+rVV10's shifts of the outer atoms, against 18 from diffraction on TiO2, Al2O3, MgO and ZnO: 64% off on average (our mark is 40%), and 12 are too large in size; 16 of 18 have the right sign. This missed our marks.", "The crystals' ionisation energies in HSE06, one-shot or self-consistent, against 9 from photoemission on oxides and GaN: 7% off on average (our mark is 10%), and 3 are too large in size; the changes between them are 71% off (mark 50%), and 24 of 27 go the right way. This missed our marks.", "A search with twice the effort, from another seed, found a lower form, by over 0.02 J/m², in 0 of 40 bare films that keep their phase. The largest gain was 0.00 J/m², or 0% of their mean surface energy.", "The records give the forms so found, but a film with no such start may have missed as much.", "In PBEsol, Quantum ESPRESSO's energies for each area differ from VASP's by 1.1% on average, in 82 of our bare films.", "On average over the 319 of our bare ZrO2 films that had both, one-shot HSE06 differs from self-consistent HSE06 by 0.2% in the energy for each area, +0.05 eV (+0.6%) in the ionisation energy and +0.12 eV (+2.4%) in the gap."], "doubts": ["Some of these results are doubtful; see the notes after them."], "thickness_at_the_crystal's_density_nm": 2.18, "r²SCAN+rVV10_phase": "Of the 96 bonds that its middle has as cut, it has broken 0, and it has made 0 new. As vectors they lie 0.03 Å from the crystal's, and have 99% of the differences between their lengths. The coordination there is 6.7. So it keeps its phase. It is only metastable, as another film that was found lies 0.66 eV a cell (28 meV per cation) lower in r²SCAN+rVV10, at the same lattice. Of the 96 bonds that that one's middle has as cut, it has broken 12, and it has made 0 new. As vectors they lie 0.54 Å from the crystal's, and have 116% of the differences between their lengths. The coordination there is 6.8. So it has left its phase, as it was cut. Of the compound's crystals that we calculated, each turned and strained to fit, the nearest to its middle is polar orthorhombic (Pca2₁), with the atoms a root-mean-square 0.02 Å off, and the next is non-polar orthorhombic (Pbcn), at 0.37 Å.", "energies": {"about": "The film's energy over that of its crystal, for the area of its two faces, so it's their mean.", "surface_energy_J_per_m2": {"r²SCAN+rVV10": 1.908, "r²SCAN": 1.656, "PBEsol": 1.563, "LDA": 1.831, "one-shot HSE06": 1.535, "spread_as_percent_of_the_main_value": 20}, "the_compound's_usual_phase": "monoclinic (P2₁/c)", "the_film's_energy_over_that_phase's_crystal_meV_per_cation": {"r²SCAN+rVV10": 427.9, "r²SCAN": 398.3, "PBEsol": 379.3, "LDA": 407.0, "one-shot HSE06": 392.0}, "its_own_crystal's_part_of_that_meV_per_cation": {"r²SCAN+rVV10": 60.9, "r²SCAN": 79.8, "PBEsol": 78.7, "LDA": 54.7, "one-shot HSE06": 96.6}}, "r²SCAN+rVV10_stress": {"about": "The film's stress beyond its crystal's, as the mean of its two faces. It's positive where a face would shrink, and x is along the cell's first axis.", "surface_stress_N_per_m": {"xx": -2.19, "yy": 5.41, "xy": -0.03}}, "levels_eV": {"the_top's_vacuum_over_the_bottom's": {"r²SCAN+rVV10": 0.0, "r²SCAN": 0.0, "PBEsol": 0.0, "LDA": 0.0}, "about_the_edges": "Against the vacuum beside each face. The film's own edges are its last filled and first empty levels, wherever in the film they lie. The crystal's edges are those of the bulk, placed by the mean potential at the middle layers' cations, so they leave out surface states and confinement.", "the_film's_own_edges": {"r²SCAN+rVV10": {"top": {"ionisation_energy": 6.33, "electron_affinity": 2.4}, "bottom": {"ionisation_energy": 6.33, "electron_affinity": 2.4}, "gap": 3.93}, "one-shot HSE06": {"top": {"ionisation_energy": 7.08, "electron_affinity": 1.91}, "bottom": {"ionisation_energy": 7.08, "electron_affinity": 1.91}, "gap": 5.16}}, "the_crystal's_edges": {"r²SCAN+rVV10": {"top": {"ionisation_energy": 7.08, "electron_affinity": 2.5}, "bottom": {"ionisation_energy": 7.09, "electron_affinity": 2.5}, "gap": 4.58}, "one-shot HSE06": {"top": {"ionisation_energy": 7.8, "electron_affinity": 2.01}, "bottom": {"ionisation_energy": 7.81, "electron_affinity": 2.01}, "gap": 5.8}}}, "r²SCAN+rVV10_structure": {"about": "Coordinations are Hoppe's effective ones, with their weighted bond lengths. An anion's charge is Bader's, with its hydrogens'. A face's anions are those down to 1.2 Å under its outer layer of cations.", "space_group_within_0.05_A": "P2_1", "its_cut_leaves_two_like_faces": true, "the_crystal": {"coordination": 6.7, "bond_A": 2.156, "bader_charge_e": 2.69, "anions": ["8 O on 4 cations at 2.23 Å, -1.34 e"]}, "layers_of_cations_from_the_top": {"coordination": [5.2, 6.0, 6.8, 6.4, 6.8, 6.7, 6.6, 6.8, 6.4, 6.8, 6.0, 5.2], "bond_A": [2.09, 2.116, 2.166, 2.141, 2.163, 2.156, 2.155, 2.163, 2.141, 2.167, 2.116, 2.09], "bader_charge_e": [2.6, 2.66, 2.69, 2.68, 2.69, 2.69, 2.69, 2.69, 2.68, 2.69, 2.66, 2.6]}, "spacings_between_them_A": [1.524, 1.995, 1.789, 1.824, 1.821, 1.814, 1.821, 1.823, 1.789, 1.995, 1.524], "their_changes_from_the_crystal's_percent": [-16.2, 9.7, -1.6, 0.3, 0.1, -0.2, 0.1, 0.3, -1.6, 9.7, -16.2], "each_face's_anions_and_any_foreign_ones_inside": {"top": ["2 O on 2 cations at 2.04 Å, -1.26 e", "2 O on 3 cations at 2.13 Å, -1.32 e"], "bottom": ["2 O on 2 cations at 2.04 Å, -1.26 e", "2 O on 3 cations at 2.13 Å, -1.32 e"]}, "cell_A": [[5.084, 0.0, 0.0], [0.0, 7.275, 0.0], [0.0, 0.0, 35.2]], "fractional_positions": {"O": "0.1200 0.6086 0.8018; 0.6502 0.1793 0.7929; 0.1349 0.0853 0.7817; 0.6721 0.5954 0.7777; 0.2121 0.3848 0.7380; 0.6795 0.8879 0.7366; 0.1783 0.8015 0.7326; 0.7171 0.3305 0.7269; 0.2570 0.1134 0.6893; 0.7468 0.6256 0.6855; 0.2451 0.5725 0.6749; 0.7770 0.0830 0.6712; 0.2459 0.8695 0.6340; 0.7440 0.3729 0.6337; 0.2373 0.3107 0.6254; 0.7461 0.8158 0.6241; 0.2399 0.6094 0.5830; 0.7385 0.1124 0.5826; 0.2379 0.0624 0.5719; 0.7416 0.5617 0.5718; 0.2403 0.3567 0.5311; 0.7411 0.8574 0.5309; 0.2399 0.8040 0.5209; 0.7404 0.3053 0.5206; 0.2404 0.1002 0.4794; 0.7398 0.6016 0.4790; 0.2409 0.5481 0.4691; 0.7400 0.0488 0.4688; 0.2406 0.8438 0.4282; 0.7378 0.3431 0.4280; 0.2381 0.2933 0.4174; 0.7386 0.7964 0.4169; 0.2454 0.5900 0.3759; 0.7363 0.0952 0.3745; 0.2428 0.0328 0.3663; 0.7452 0.5363 0.3659; 0.2761 0.3229 0.3287; 0.7438 0.8332 0.3251; 0.2455 0.7806 0.3145; 0.7557 0.2925 0.3106; 0.2154 0.0757 0.2730; 0.6771 0.6044 0.2673; 0.1780 0.5186 0.2634; 0.7102 0.0213 0.2619; 0.1704 0.8109 0.2222; 0.6330 0.3209 0.2183; 0.1485 0.2273 0.2071; 0.6185 0.7977 0.1982", "Zr": "0.9264 0.3671 0.7802; 0.9510 0.8259 0.7800; 0.4435 0.1179 0.7452; 0.4814 0.6051 0.7284; 0.9973 0.3367 0.6810; 0.9912 0.8541 0.6791; 0.4969 0.0938 0.6299; 0.4961 0.5925 0.6287; 0.9908 0.3355 0.5779; 0.9932 0.8366 0.5770; 0.4907 0.0815 0.5258; 0.4905 0.5795 0.5257; 0.9903 0.8260 0.4743; 0.9906 0.3240 0.4741; 0.4927 0.5688 0.4229; 0.4902 0.0697 0.4220; 0.9951 0.8132 0.3713; 0.9961 0.3118 0.3701; 0.4901 0.5520 0.3209; 0.4960 0.0691 0.3189; 0.9800 0.8011 0.2716; 0.9418 0.2886 0.2548; 0.4494 0.5805 0.2200; 0.4246 0.0393 0.2198"}}, "notes_on_the_results": {"doubts": ["Any faces with which it leaves its phase are passed over, so its faces needn't be those that it has at other thicknesses.", "No barrier towards the lower film was calculated, so this one may only rest on a shoulder on the way there."]}, "run_times": ["a crystal's r²SCAN+rVV10 relaxation in VASP, with steps from PET-MAD, 10 runs (12 to 24 atoms): 274 to 1,537 s each on 16 vCPUs (AMD EPYC, Intel Xeon).", "a search of the faces with the learned potential PET-MAD, 2 runs (72 atoms): 292 to 412 s each on 16 vCPUs (AMD EPYC, Intel Xeon).", "a film's r²SCAN+rVV10 relaxation in VASP, with steps from PET-MAD, 4 runs (72 atoms): 748 to 2,290 s each on 16 vCPUs (AMD EPYC, Intel Xeon).", "relaxations with the learned potential PET-MAD, 2 runs (72 atoms): 116 to 131 s each on 8 vCPUs (AMD EPYC, Intel Xeon).", "a film's single points in VASP, in r²SCAN+rVV10, r²SCAN, PBEsol and the LDA, with Bader's charges by critic2 (72 atoms): 1,229 s on 16 vCPUs (AMD EPYC).", "a film's one-shot HSE06 single point in VASP, after one in r²SCAN+rVV10 (72 atoms): 2,274 s on 16 vCPUs (AMD EPYC).", "a crystal's single points in VASP, in r²SCAN+rVV10, r²SCAN, PBEsol and the LDA, with Bader's charges by critic2 (12 atoms): 152 s on 8 vCPUs (Intel Xeon).", "a crystal's one-shot HSE06 single point in VASP, after one in r²SCAN+rVV10, 3 runs (12 atoms): 183 to 213 s each on 8 vCPUs (AMD EPYC).", "a crystal's single points in VASP, in r²SCAN+rVV10, r²SCAN, PBEsol and the LDA, with Bader's charges by critic2, 2 runs (12 atoms): 155 to 179 s each on 16 vCPUs (AMD EPYC).", "a crystal's r²SCAN+rVV10 relaxation in VASP, with steps from PET-MAD, 2 runs (12 atoms): 330 to 446 s each on 8 vCPUs (Intel Xeon)."]}